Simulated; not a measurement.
{"formula": "Ti6RhP2", "space_group": "P-62m", "property": "electric field gradients and quadrupole couplings", "method": {"name": "r²SCAN", "program": "dft", "known_error": "In our tests on 74 crystals, 83 quadrupole couplings of various elements lay typically 10% from the measured ones, and within 25% four times in five, though small ones can be far off."}, "notes": ["The gradients are for atoms at rest. Vzz is the tensor's principal value of largest size. A coupling is the size of eQVzz/h, for the isotope's tabulated quadrupole moment Q (Stone, IAEA, INDC(NDS)-0833, 2021). A site's number counts its element's sites in the structure's order."], "caution": "Some of these results are doubtful; see the notes after them.", "values": {"sites": {"Ti1": {"Vzz_1e21_V_per_m2": -3.02, "asymmetry": 0.59, "Vzz_axis": "at right angles to c (towards a neighbouring Rh)", "isotope": "49Ti", "quadrupole_coupling_size_MHz": 18.0, "highest_NQR_line_MHz": 3.72}, "Ti2": {"Vzz_1e21_V_per_m2": -1.76, "asymmetry": 0.89, "Vzz_axis": "along c", "isotope": "49Ti", "quadrupole_coupling_size_MHz": 10.5, "highest_NQR_line_MHz": 2.06}, "Rh": {"Vzz_1e21_V_per_m2": 19.4, "asymmetry": 0.0}, "P": {"Vzz_1e21_V_per_m2": 0.69, "asymmetry": 0.0}}}, "structure": {"cell": {"a": 6.904, "c": 3.324}, "sites": [["Ti", "3f", 0.4177, 0, 0], ["Ti", "3g", 0.7343, 0, 0.5], ["Rh", "1a", 0, 0, 0], ["P", "2d", "1/3", "2/3", 0.5]], "relaxed_in": "r²SCAN", "starting_structure": "a guess, made by putting other elements into a structure that a learned potential had relaxed, and scaling its cell"}, "ground_state": {"method": "r²SCAN", "program": "dft", "energy_above_hull_meV_per_atom": 102, "magnetic_order": "none"}, "notes_on_the_results": {"notes": ["At Rh and P, a coarser mesh of k-points may change the gradient by up to a quarter, or by 0.04 × 10²¹ V/m² where it is small.", "Where the asymmetry is near 1, Vzz's sign and axis say little."]}, "run_times": {"this_property": ["r²SCAN single point with electric field gradients (9 atoms, 3,600 k-points): 17 s on 16 vCPUs (AMD EPYC).", "r²SCAN single point with electric field gradients (9 atoms, 1,539 k-points): 27 s on 4 vCPUs (AMD EPYC).", "Together these used 6.3 vCPU-minutes."]}}